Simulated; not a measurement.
{"formula": "MnV(PO4)2F2", "space_group": "P-1", "property": "orbital make-up of the electronic states", "method": {"name": "r²SCAN+U (U = 1.7 eV on Mn and 1 eV on V), with Löwdin's projections of the states", "program": "our DFT code", "known_error": "In our tests on eleven compounds of Cr to Ni, VASP's U, which acts on other orbitals than our DFT code's, gave the d states 1 to 9 points more of the valence edge, in one made the lowest empty state another band's, and moved the d states' centre up by up to 0.4 eV and the anion's p down by up to 0.6 in the five where those were compared, while another choice of orbitals often changes a share by 10 to 60% of itself."}, "notes": ["Our DFT code projects the states on free atoms' orbitals, made orthogonal by Löwdin's method, and our own script averages over energy, so counts and shares are approximate.", "A shell's centre is the mean energy of the middle 80% of its filled states, over all its element's atoms, and its marks are the means around their 10% and 90% points. Its count includes its share of the bonds, so a formally empty shell has one too.", "What a shell has below the lowest energy that is counted, as in the 2s bands of N, O and F, is left out, so its count can be short.", "Energies are from the valence-band top, and states are counted down to −12 eV. A shell may have gaps between its marks, so its centre is a mean and needn't be a level. Weight in a distant band can pull a mark far out, and the centre too.", "The U lowers the filled states of the shell that it acts on and raises the empty ones, so these figures depend on its size.", "The shares of the highest filled and the lowest empty state are means over any states that are degenerate with them. Those within 0.3 eV can differ, since a flatter band nearby can outweigh that state.", "The rest of the states lies in shells that aren't named, such as most elements' outer s, or in no orbital, as between the atoms. Most metals' empty p shells aren't projected on, so their neighbours' counts and shares take in part of that weight.", "The remaining notes are on the crystal's structure and ground state.", "In our tests on oxides, the gap in r²SCAN with a U missed measured ones by 0.5 eV on average, and was about as often too wide as too narrow.", "r²SCAN+U can choose the wrong magnetic order, or give one to a crystal that really has none."], "caution": "The crystal's structure or ground state is in some doubt; see the notes after the results.", "structure": {"cell": {"a": 5.041, "b": 5.091, "c": 7.235, "alpha": 109.17, "beta": 106.01, "gamma": 93.11}, "sites": [["Mn", "1a", 0, 0, 0], ["V", "1h", 0.5, 0.5, 0.5], ["P", "2i", 0.0772, 0.3747, 0.7471], ["O", "2i", 0.1463, 0.1391, 0.8281], ["O", "2i", 0.156, 0.6645, 0.9146], ["O", "2i", 0.2418, 0.3602, 0.5925], ["O", "2i", 0.2376, 0.6823, 0.3774], ["F", "2i", 0.3843, 0.1936, 0.263]], "relaxed_in": "r²SCAN+U (U = 1.7 eV on Mn and 1 eV on V)", "starting_structure": "a calculated one from the Materials Project"}, "values": {"filled_shells": {"Mn 3d": {"electrons_per_atom": 4.8, "centre_eV": -2.97, "lower_mark_eV": -5.7, "upper_mark_eV": -0.4}, "V 3d": {"electrons_per_atom": 2.7, "centre_eV": -4.56, "lower_mark_eV": -7.5, "upper_mark_eV": -1.3}, "P 3p": {"electrons_per_atom": 1.0, "centre_eV": -5.22, "lower_mark_eV": -6.7, "upper_mark_eV": -2.2}, "O 2p": {"electrons_per_atom": 5.0, "centre_eV": -2.99, "lower_mark_eV": -6.7, "upper_mark_eV": -0.6}, "F 2p": {"electrons_per_atom": 5.5, "centre_eV": -3.75, "lower_mark_eV": -5.6, "upper_mark_eV": -1.9}}, "shares_within_0.3_eV_of_the_valence_band_top_percent": {"O 2p": 66, "Mn 3d": 23, "F 2p": 5, "V 3d": 2, "P 3p": 1, "the rest": 3}, "shares_within_0.3_eV_of_the_conduction_band_bottom_percent": {"V 3d": 73, "O 2p": 16, "F 2p": 6, "P 3p": 1, "Mn 3d": 1, "the rest": 3}, "shares_of_the_highest_filled_state_percent": {"O 2p": 62, "Mn 3d": 23, "F 2p": 8, "V 3d": 4, "the rest": 3}, "shares_of_the_lowest_empty_state_percent": {"V 3d": 76, "O 2p": 15, "P 3p": 3, "Mn 3d": 2, "the rest": 4}}, "ground_state": {"method": "r²SCAN+U", "program": "our DFT code", "energy_above_hull_meV_per_atom": 18, "magnetic_order": "antiferromagnetic"}, "notes_on_the_results": {"notes": ["The remaining notes are on the crystal's structure and ground state.", "The electrons with a U may settle in several states, and this is the lowest that a search found in this cell."]}, "run_times": {"this_property": ["Our DFT code, r²SCAN+U single point with density of states (28 atoms, 75 k-points, 605-point k-mesh for the density of states, spin-polarised): 3.2 min on 16 vCPUs (AMD EPYC)."]}}